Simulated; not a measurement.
{"formula": "NaCa2OsO6", "space_group": "P2_1/c", "property": "magnetic ground state among collinear orders", "method": {"name": "r²SCAN", "program": "dft", "known_error": "On oxides and halides that come out as metals without a U in our tests, it told rightly whether a magnet has a net moment or is an antiferromagnet in 25 of 44, and gave moments to 32 of 38 that have no magnetic order. Its competing phases and elements may have used any of our builds. Put on one zero, their energies agreed within 0.13 meV per atom in nine of ten, but about one magnetic run in fifty ended in another state."}, "notes": ["The moments are spins alone, and a site's is that within a sphere whose radius is about 0.4 of its atom's shortest bond. That holds only a third to three quarters of a 4d or 5d ion's spin.", "A label such as O1 counts that element's sites, in the structure's order.", "The values with spin–orbit coupling rest on a further run, with no atom moved and the spins started along c. All the others leave it out.", "The polarisation is averaged over about 0.1 eV.", "Without a U, r²SCAN can turn an insulating oxide or halide with moments into a metal.", "The magnetic orders were compared without spin–orbit coupling, which is strong on Os, and can change which is lowest.", "r²SCAN can give a metal moments that are too large, or that the real one lacks, and can choose the wrong order."], "caution": "Some of these results are doubtful; see the notes after them.", "structure": {"cell": {"a": 5.445, "b": 5.789, "c": 9.437, "beta": 123.55}, "sites": [["Na", "2a", 0, 0, 0], ["Ca", "4e", 0.2196, 0.0708, 0.7396], ["Os", "2d", 0.5, 0, 0.5], ["O", "4e", 0.1639, 0.1708, 0.4507], ["O", "4e", 0.2772, 0.7309, 0.4306], ["O", "4e", 0.3925, 0.052, 0.2741]], "relaxed_in": "r²SCAN", "starting_structure": "a calculated one from the Alexandria database"}, "values": {"magnetic_order": "ferromagnetic", "kind_of_order_is_decided_in_this_method": false, "net_moment_μB_per_formula_unit": 1.0, "magnetisation_T": 0.094, "site_moments_μB": {"Os": 0.42, "O1": 0.07, "O3": 0.07}, "spin_polarisation_at_fermi_level_percent": 100, "whole_band_gap_of_the_insulating_spin_eV": 1.85, "with_spin_orbit": {"sizes_of_spin_moments_μB": {"Os": 0.39}, "net_spin_moment_μB_per_formula_unit": 0.93}, "without_it_on_the_same_k_points": {"sizes_of_spin_moments_μB": {"Os": 0.42}, "net_spin_moment_μB_per_formula_unit": 1.0}, "list_of_orders": [{"order": "parallel spins", "energy_meV_per_magnetic_atom": 0}, {"order": "spins opposed in all of the Os–Os pairs at 5.44 Å, all at 5.54 Å and none at 5.79 Å", "energy_meV_per_magnetic_atom": 2.7}, {"order": "spins opposed in none of the Os–Os pairs at 5.44 Å, half at 5.54 Å and none at 5.79 Å", "energy_meV_per_magnetic_atom": 4.8}, {"order": "spins opposed in none of the Os–Os pairs at 5.44 Å, half at 5.54 Å and all at 5.79 Å", "energy_meV_per_magnetic_atom": 5.3}]}, "ground_state": {"method": "r²SCAN", "program": "dft", "energy_above_hull_meV_per_atom": 0}, "notes_on_the_results": {"notes": ["By their coarse meshes of k-points, the list's energies can be several meV off.", "The magnetic order is undecided, since the lowest states are too close to rank with confidence. One of them has opposed spins and no net moment, and the values are for another.", "This is the lowest state found from ten collinear starts. The list's distances and energies, per Os, are from rougher runs with fewer k-points, on the structure relaxed from parallel spins. With the full k-points, and relaxed only where that promised a gain, the best other state lies 2.7 meV per Os higher. The list leaves out further states, from +7.1 up.", "It is a half-metal, with its gap in the minority spin."]}}